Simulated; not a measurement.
{"formula": "KFe(SO4)2·H2O", "space_group": "P2_1/m", "property": "magnetic ordering temperature, exchange couplings and magnons", "method": {"name": "r²SCAN+U (U = 2.5 eV on Fe) fit to collinear orders' energies, with a classical Monte Carlo", "program": "The DFT code and UppASD 6.0.2", "known_error": "On oxides and fluorides with a U it was mostly too low, and came within a quarter of the measured ordering temperature for 7 of 9 in our first test but only 1 of 11 in a second, where it gave 0.1 to 2 times the measured one, and it was far too high for a ferromagnetic iodide."}, "notes": ["These values belong to the calculated collinear order, which may well not be the real one, and another order would have others.", "The couplings are from the energies of collinear orders, with the relaxed crystal held. 17 runs were made, in cells of up to 60 atoms. The k-meshes have 16 to 32 points.", "The model leaves out anisotropy, which can hold a collinear order against a small gain.", "The Curie–Weiss temperature is much rougher than an ordering temperature, and can have the wrong sign where couplings compete.", "A coupling's neighbours are the number of such pairs that an atom of its first site has, on average.", "With the same couplings, quantum spins S would have mean-field and Curie–Weiss temperatures (S + 1)/S times as large as these classical ones.", "With a U the couplings and magnons may still be too strong. Classical spins order too low, which can hide that in the temperature.", "The remaining notes are on the crystal's structure and ground state.", "In our tests on oxides, the gap in r²SCAN with a U missed measured ones by 0.5 eV on average, and was about as often too wide as too narrow.", "r²SCAN+U can choose the wrong magnetic order, or give one to a crystal that really has none."], "caution": "Some of these results are doubtful; see the notes after them.", "structure": {"cell": {"a": 7.928, "b": 5.149, "c": 9.082, "beta": 102.76}, "sites": [["K", "2e", 0.0758, 0.25, 0.2151], ["Fe", "2e", 0.5892, 0.25, 0.2255], ["H", "4f", 0.3279, 0.596, 0.5001], ["S", "2e", 0.163, 0.25, 0.6553], ["S", "2e", 0.6567, 0.25, 0.8819], ["O", "2e", 0.2402, 0.25, 0.5226], ["O", "2e", 0.5604, 0.25, 0.0042], ["O", "2e", 0.6096, 0.25, 0.4542], ["O", "2e", 0.8426, 0.25, 0.9362], ["O", "2e", 0.9757, 0.25, 0.6216], ["O", "4f", 0.226, 0.0164, 0.7519], ["O", "4f", 0.3973, 0.5158, 0.2142]], "relaxed_in": "r²SCAN+U (U = 2.5 eV on Fe)", "starting_structure": "a measured one from the Crystallography Open Database"}, "values": {"neel_temperature_K": null, "mean_field_temperature_K": 30, "curie_weiss_temperature_K": -39, "model_keeps_the_order": false, "magnon_bandwidth_meV": null, "mean_spins_with_what_they_induce_μB": {"Fe": 5.0}, "chief_couplings": [{"pair": "Fe–Fe", "distance_Å": 4.78, "neighbours": 2, "spins": "half opposed", "J_meV": -1.12}, {"pair": "Fe–Fe", "distance_Å": 5.15, "neighbours": 2, "spins": "opposed", "J_meV": -3.91}, {"pair": "Fe–Fe", "distance_Å": 6.05, "neighbours": 2, "spins": "half opposed", "J_meV": -0.04}, {"pair": "Fe–Fe", "distance_Å": 7.72, "neighbours": 2, "spins": "half opposed", "J_meV": 0.0}, {"pair": "Fe–Fe", "distance_Å": 7.93, "neighbours": 2, "spins": "parallel", "J_meV": 0.0}, {"pair": "Fe–Fe", "distance_Å": 9.08, "neighbours": 2, "spins": "parallel", "J_meV": -0.01}]}, "ground_state": {"method": "r²SCAN+U", "program": "dft", "energy_above_hull_meV_per_atom": 0, "magnetic_order": "antiferromagnetic"}, "notes_on_the_results": {"notes": ["They are fitted to E = −Σ J e·e over pairs of unit vectors, so a positive J favours parallel spins. There are 7 couplings, out to 9.1 Å, which take in those of longer bonds. Of the couplings, 1 is too small to tell from none, and taken as none. The fit has no separate term for one bond within that reach. The fit misses the energies by 0.00 meV per spin, where those energies span 9.0 meV per spin.", "All of one atom's couplings add up to: Fe +7.80 meV. In such a sum each counts as positive where it favours this order. In the model, parallel spins lie 9.0 meV per spin above this order, with the structure held.", "Cooled in UppASD, the model ends in a spiral or canted state, 0.02 meV per spin below this order. That gain is 0.6% of the cooled state's energy. In that state the Fe–Fe pairs at 4.78 Å that are opposed in this order have a mean cosine of +0.62, and the Fe–Fe pairs at 4.78 Å that are parallel in this order have a mean cosine of −0.62.", "In a classical Monte Carlo (UppASD) the cooled state orders at 1.2 K, against 30 K in mean field. Since that state isn't the collinear order that was calculated, only the mean-field figure, which is nearly the same for both, is given as a value. Many other orders have almost the same energy, and the order in which the simulated sample began may only be frozen in, so the Monte Carlo's figure is an upper bound."]}, "run_times": {"this_property": ["r²SCAN+U single point, 17 runs (spin-polarised): from 11 s (30 atoms, 32 k-points) to 22 s (60 atoms, 18 k-points) on 16 vCPUs (AMD EPYC), summing to 5.2 min.", "UppASD, classical Heisenberg Monte Carlo temperature scan with the model's ground state (4 spins and 24 couplings per cell, supercells of some thousands of spins): 20 s on 16 vCPUs (Intel Xeon).", "Together these used 88 vCPU-minutes."]}}